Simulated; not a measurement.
{"formula": "ZrHSeBr", "space_group": "R3m", "property": "orbital make-up of the electronic states", "method": {"name": "r²SCAN+rVV10, with Löwdin's projections of the states", "program": "our DFT code", "known_error": "In our tests on 61 crystals, our DFT code and VASP agreed within 0.05 eV on a centre and 1 point on a share nine times in ten, but another choice of orbitals often changes a share by 10 to 60% of itself, and typically moves a centre by 0.1 eV, or by 0.3 for an early metal's d and 0.7 for a metal's p."}, "notes": ["Our DFT code projects the states on free atoms' orbitals, made orthogonal by Löwdin's method, and our own script averages over energy, so counts and shares are approximate.", "A shell's centre is the mean energy of the middle 80% of its filled states, over all its element's atoms, and its marks are the means around their 10% and 90% points. Its count includes its share of the bonds, so a formally empty shell has one too.", "Energies are from the valence-band top, and states are counted down to −12 eV, or −17 for Zr 4d, Se 4p and Br 4p. A shell may have gaps between its marks, so its centre is a mean and needn't be a level. Weight in a distant band can pull a mark far out, and the centre too.", "The shares of the highest filled and the lowest empty state are means over any states that are degenerate with them. Those within 0.3 eV can differ, since a flatter band nearby can outweigh that state.", "The rest of the states lies in shells that aren't named, such as most elements' outer s, or in no orbital, as between the atoms. Most metals' empty p shells aren't projected on, so their neighbours' counts and shares take in part of that weight.", "These states are calculated without spin–orbit coupling, which would split Br 4p and Se 4p.", "The remaining notes are on the crystal's structure and ground state.", "The gap in r²SCAN+rVV10 is typically 20 to 30% too narrow, by our tests."], "structure": {"cell": {"a": 3.594, "c": 20.467}, "sites": [["Zr", "3a", 0, 0, 0], ["H", "3a", 0, 0, 0.3373], ["Se", "3a", 0, 0, 0.5824], ["Br", "3a", 0, 0, 0.7605]], "relaxed_in": "r²SCAN+rVV10", "starting_structure": "a calculated one from the Alexandria database"}, "values": {"filled_shells": {"Zr 4d": {"electrons_per_atom": 2.8, "centre_eV": -3.29, "lower_mark_eV": null, "upper_mark_eV": -1.1}, "H 1s": {"electrons_per_atom": 1.1, "centre_eV": -4.82, "lower_mark_eV": -6.2, "upper_mark_eV": -1.8}, "Se 4p": {"electrons_per_atom": 4.4, "centre_eV": -1.89, "lower_mark_eV": -4.1, "upper_mark_eV": -0.8}, "Br 4p": {"electrons_per_atom": 5.2, "centre_eV": -3.82, "lower_mark_eV": -5.6, "upper_mark_eV": -2.3}}, "shares_within_0.3_eV_of_the_valence_band_top_percent": {"Se 4p": 72, "Zr 4d": 13, "H 1s": 10, "Br 4p": 3, "the rest": 3}, "shares_within_0.3_eV_of_the_conduction_band_bottom_percent": {"Zr 4d": 72, "Br 4p": 12, "Se 4p": 10, "H 1s": 1, "the rest": 6}, "shares_of_the_highest_filled_state_percent": {"Se 4p": 68, "Zr 4d": 13, "H 1s": 12, "Br 4p": 4, "the rest": 3}, "shares_of_the_lowest_empty_state_percent": {"Zr 4d": 69, "Br 4p": 12, "Se 4p": 10, "H 1s": 1, "the rest": 8}}, "ground_state": {"method": "r²SCAN+rVV10", "program": "our DFT code", "energy_above_hull_meV_per_atom": 0, "magnetic_order": "none"}, "notes_on_the_results": {"notes": ["Part of Zr 4d lies far down, among the s bands, which pull its lower mark down to −8.5 eV, so that isn't given as a value."]}, "run_times": {"this_property": ["Our DFT code, r²SCAN+rVV10 single point with density of states (4 atoms, 8×8×8 k-mesh, 18×18×18 k-mesh for the density of states): 13 s on 16 vCPUs (Intel Xeon)."]}}